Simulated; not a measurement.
{"formula": "CsGdMnO3", "space_group": "Cmcm", "property": "effective masses", "method": {"name": "r²SCAN+U without spin–orbit coupling or phonons, as the bare bands' conductivity masses, averaged over each edge's carriers at 300 K", "program": "The DFT code and BoltzTraP2 26.3.1"}, "notes": ["A carrier's mass is the harmonic mean over directions.", "The distance to the next band is the least at one k-point, among the states within 0.1 eV of the edge.", "Spin–orbit coupling on its heavy atoms can change the masses markedly.", "The moments are held in their order, which a real crystal may have lost at 300 K. Another order, even of nearly the same energy, can halve or double a heavy mass.", "Values are capped at 50 mₑ. A heavier mass is only rough, and the interpolation's noise can make it far too light.", "These masses can depend strongly on the U, and with the same U two codes differed by a quarter in one of our tests. Real carriers in such a crystal may hop as small polarons, which are left out.", "The remaining notes are on the crystal's structure and ground state.", "In our tests on oxides, the gap in r²SCAN with a U missed measured ones by 0.5 eV on average, and was about as often too wide as too narrow.", "r²SCAN+U can choose the wrong magnetic order, or give one to a crystal that really has none."], "caution": "Some of these results are doubtful; see the notes after them.", "values": {"electron_mass_mₑ": 0.53, "electron_masses_by_direction_mₑ": {"along a": 0.47, "along b": 0.56, "along c": 0.56}, "electron_density_of_states_mass_mₑ": 0.53, "effective_density_of_conduction_states_at_300_K_per_cm3": 9.6e+18, "distance_to_the_next_conduction_band_of_its_spin_eV": 0.13, "hole_mass_mₑ": 9.3, "hole_masses_by_direction_mₑ": {"along a": 4.7, "along c": 9.5, "along b": "over 50"}, "hole_density_of_states_mass_mₑ": 8.4, "effective_density_of_valence_states_at_300_K_per_cm3": 6.1e+20, "distance_to_the_next_valence_band_of_its_spin_eV": 0.0}, "structure": {"cell": {"a": 3.635, "b": 13.737, "c": 9.34}, "sites": [["Cs", "4c", 0, 0.29, 0.25], ["Gd", "4a", 0, 0, 0], ["Mn", "4c", 0, 0.567, 0.25], ["O", "4c", 0, 0.9802, 0.25], ["O", "8f", 0, 0.3978, 0.5469]], "relaxed_in": "r²SCAN+U (U = 1.7 eV on Mn)", "starting_structure": "a calculated one from the Open Quantum Materials Database"}, "ground_state": {"method": "r²SCAN+U", "program": "dft", "energy_above_hull_meV_per_atom": 54, "magnetic_order": "antiferromagnetic"}, "notes_on_the_results": {"notes": ["Holes: 4.65 mₑ along a, 9.47 along c and 860 along b, with a harmonic mean of 9.32. Their density-of-states mass, with all bands and valleys, is 8.38 mₑ. At the edge's own wavevector, the next band of its spin lies 0.14 eV lower. Among the states within 0.1 eV of the edge, that vertical distance falls to zero.", "The magnetic cell is twice as large as the crystal's primitive cell. That folds the bands, so the next band can be the same one, brought from another wavevector."], "on_the_method": {"known_error": "We have no test on magnets or on bands as narrow as its holes', whose masses depend strongly on the functional and the U, and whose real carriers often hop as small polarons."}}, "run_times": {"this_property": ["r²SCAN+U single point with band energies, 6 runs (24 atoms, 80 k-points, spin-polarised): from 26 s (bands at 36 k-points) to 5.5 min (bands at 320 k-points) on 16 vCPUs, summing to 13 min.", "BoltzTraP2, band interpolation and Boltzmann transport (24 atoms, 8 bands, 330 irreducible k-points): 5 s on 4 vCPUs (AMD EPYC).", "Together these used 3.4 vCPU-hours."]}}